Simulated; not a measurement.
{"material": "amorphous SiO₂/largely crystalline HfO₂ with an oxide layer of 75% Lu and 25% Sr", "family": "dipole layers between amorphous silica and largely crystalline hafnia", "design": {"dopant": "Lu", "codopant": "Sr", "share": 25}, "added_cations_1e14_per_cm2": {"Lu": 5.44, "Sr": 1.81}, "method": "Learned potentials made this structure. NEP89 quenched the two films, and PET-MAD relaxed them, and then, with every mass set to 25 u, melted the middle of the stack at 5000 K, held it at 3200 K for 4.5 ps, cooled it to 1400 K in 9 ps and then to 100 K, and relaxed it. r²SCAN at 500 eV (PAW, Γ point, dipole correction) then relaxed it for up to 12 steps, towards 0.12 eV/Å. Atoms tagged 0 stayed where the potentials put them, and those tagged 2 moved as one body. The undoped stacks' and crystalline oxides' values were calculated beforehand in the DFT code, with the same PAW files. A threshold shift is the vacuum step of a blank, which is the same stack with a layer of HfO₂, less this stack's.", "check_against_measurements": "This method missed its check: for six elements, differences between mean shifts were 0.32 V off, where 0.25 was allowed and predicting no change gives 0.44. That supports a large change's direction, and not its size. The other quantities are unchecked. No measured shift was compared for Lu. Measured with Sr alone, in other stacks: the most negative of five caps of unknown dose (Kirsch et al., Applied Physics Letters, 2008), whose shifts were 0.25 to 0.6 V in size (Sivasubramani et al., VLSI Symposium 2007).", "limits": "There is no silicon channel, gate metal or fixed charge, and the layer was put at the interface by hand. The potentials have no explicit long-range electrostatics. PET-MAD's energies favour large dipoles more than r²SCAN's do, so it probably exaggerates differences between layers. The slab's free faces can set its gap. The melt's height is fixed by an assumed volume for each oxide, which the added thickness mostly repeats.", "note": "This is one small glass. Its step scatters from glass to glass by 0.6 to 1.2 V, depending on the layer, so only the mean of many is a prediction. A state's shares are as the DFT code divides it among the atoms, and another division would give other shares.", "zero_of_the_shifts": "The blank only adds HfO₂ to HfO₂, which should shift nothing, yet its vacuum step lies 0.26 ± 0.05 V from that of the stack with no layer, for an unknown cause. So the zero of these shifts is unsure by about that much, and those from the blank were mostly more negative than the measured ones.", "threshold_shift_of_all_cells_V": {"mean": -0.418, "standard_error": 0.079, "cells": 126, "mean_from_the_stack_with_no_layer": -0.154}, "r2SCAN": {"vacuum_step_hafnia_less_silica_eV": -1.357, "slab_gap_eV": 3.592, "highest_filled_state_shares": {"Si": 0.02, "O": 0.93, "Hf": 0.0, "Lu": 0.05, "Sr": 0.0}, "lowest_empty_state_shares": {"Si": 0.01, "O": 0.48, "Hf": 0.44, "Lu": 0.06, "Sr": 0.01}, "threshold_shift_V": -0.576, "largest_force_left_eV_per_angstrom": 0.332, "dopants": {"Lu": {"effective_coordination_number": 4.82, "oxygen_bond_angstrom": 2.197, "share_of_its_oxygens_on_Si": 0.68, "share_of_its_oxygens_on_Hf": 0.36}, "Sr": {"effective_coordination_number": 4.64, "oxygen_bond_angstrom": 2.498, "share_of_its_oxygens_on_Si": 0.56, "share_of_its_oxygens_on_Hf": 0.56}}, "Si_O_Si_bridges": 38, "oxygens_on_one_Si": 20, "O_O_bonds": 0}, "structure_from_the_learned_potentials": {"cell_angstrom": [10.5, 10.5, 29.0], "elements": "Si O O O O Si Si O O O Si O Si O O Si Si O Si Si O O O O O O O Si O O Si O O O O O O O Si O Si Si O O Si O Si O O O O Si O O O O Si O O O Si O O Si O O Si O O Si Si Si O Hf Hf O O O O O O O O Hf O Hf O O O O O Hf O Hf O Hf O O O O O Hf Hf O O Hf Hf O O O O O Hf Hf O O O O Hf Hf O O O O Hf Hf O O O O Hf Hf O O Hf Hf O Hf Hf O O O Hf O O Lu O Lu O O Sr O Lu O Lu Sr O O O Lu Lu O O", "tags": "0000010110110111001010101011001011000011011001010110110111100001101001002212221211111122212121211221211122121112221111221221121112222221122122111111111111111111111", "positions_angstrom": [[2.89, 8.423, 5.766], [7.888, 6.806, 6.114], [8.286, 2.009, 7.092], [9.665, 8.575, 5.618], [4.387, 8.602, 5.19], [0.084, 1.549, 16.372], [6.776, 9.222, 8.647], [2.87, 4.259, 10.77], [10.056, 6.011, 13.711], [8.072, 8.752, 7.783], [8.066, 0.533, 14.88], [10.186, 5.861, 10.893], [1.938, 3.24, 6.833], [8.288, 2.428, 10.063], [3.986, 6.792, 11.62], [8.976, 6.148, 9.853], [1.843, 8.073, 8.307], [3.144, 2.26, 6.353], [9.038, 8.938, 11.131], [1.388, 6.0, 6.307], [0.947, 0.412, 15.728], [4.971, 0.527, 5.6], [7.009, 1.472, 14.02], [1.742, 9.541, 5.408], [7.765, 5.206, 10.4], [8.966, 5.626, 8.302], [8.764, 7.76, 10.008], [5.021, 4.931, 14.938], [0.643, 9.047, 7.766], [0.4, 2.81, 6.528], [5.394, 1.904, 14.248], [2.182, 4.626, 6.07], [2.863, 9.106, 12.264], [5.8, 5.857, 13.818], [7.006, 9.18, 5.355], [5.868, 2.868, 6.045], [1.496, 6.551, 7.839], [10.315, 5.756, 6.01], [2.674, 7.737, 11.406], [6.137, 8.502, 9.945], [8.16, 8.385, 6.189], [8.984, 0.973, 9.599], [4.4, 2.091, 12.965], [10.125, 0.452, 6.138], [8.85, 5.644, 6.678], [3.533, 1.821, 10.1], [0.329, 9.528, 6.228], [2.143, 8.1, 9.892], [4.987, 1.571, 8.104], [3.509, 5.168, 14.255], [1.631, 6.836, 12.306], [9.874, 1.693, 7.11], [7.108, 10.007, 15.68], [7.469, 0.204, 9.216], [2.157, 7.042, 5.33], [9.66, 10.328, 10.553], [6.061, 9.166, 11.494], [1.355, 2.07, 11.001], [7.656, 9.404, 11.806], [5.635, 9.435, 7.52], [4.702, 1.822, 6.512], [6.578, 3.609, 8.406], [3.113, 8.473, 7.383], [0.034, 6.61, 12.326], [4.768, 0.839, 15.303], [1.97, 3.516, 8.418], [2.303, 2.953, 10.007], [10.328, 1.296, 8.594], [8.047, 4.34, 6.214], [7.244, 3.757, 9.935], [7.188, 3.207, 6.936], [5.518, 9.542, 5.907], [3.452, 2.112, 21.982], [10.451, 0.641, 23.375], [1.769, 7.511, 18.275], [6.947, 2.111, 21.987], [5.197, 4.599, 23.752], [5.202, 7.04, 23.803], [5.172, 8.791, 20.249], [5.203, 9.848, 23.748], [0.035, 8.954, 18.032], [8.67, 8.712, 19.973], [7.123, 6.238, 18.016], [3.515, 9.99, 19.688], [8.584, 0.661, 19.752], [10.421, 5.047, 19.776], [10.448, 4.639, 21.795], [10.446, 7.363, 21.99], [10.457, 9.89, 21.791], [8.883, 3.532, 19.885], [1.704, 9.846, 23.746], [5.15, 7.011, 17.711], [3.449, 4.64, 21.796], [3.422, 4.963, 19.643], [10.45, 2.114, 21.989], [6.971, 4.945, 19.621], [3.611, 0.917, 18.036], [3.45, 7.36, 21.992], [8.698, 4.599, 23.75], [10.478, 6.199, 18.064], [6.954, 7.359, 21.984], [1.94, 2.165, 18.405], [8.73, 7.434, 18.24], [3.219, 6.143, 17.952], [1.704, 1.787, 23.798], [3.452, 0.641, 23.373], [5.151, 2.26, 18.662], [8.696, 7.043, 23.81], [6.536, 0.852, 17.947], [0.884, 2.962, 16.599], [5.163, 3.559, 20.217], [3.456, 9.885, 21.792], [6.95, 5.893, 23.379], [8.698, 3.229, 22.277], [3.507, 3.466, 18.221], [3.649, 8.706, 18.09], [5.485, 3.381, 14.94], [1.709, 6.073, 19.952], [6.949, 0.643, 23.378], [8.699, 8.479, 22.275], [1.721, 0.735, 19.805], [1.697, 4.595, 23.751], [8.704, 9.852, 23.743], [6.761, 3.477, 18.227], [5.382, 9.964, 16.606], [1.699, 8.476, 22.274], [6.51, 8.735, 18.04], [1.722, 8.742, 20.05], [1.522, 3.485, 19.905], [5.198, 1.792, 23.805], [5.199, 3.231, 22.277], [5.203, 8.477, 22.276], [1.694, 7.038, 23.804], [6.95, 9.889, 21.794], [10.445, 5.891, 23.38], [6.806, 9.974, 19.672], [8.706, 6.068, 19.958], [1.7, 3.229, 22.275], [3.447, 5.891, 23.382], [1.601, 7.581, 16.182], [8.698, 1.792, 23.804], [6.951, 4.637, 21.796], [10.406, 10.166, 19.647], [5.173, 6.01, 19.584], [5.708, 8.411, 12.853], [8.372, 2.109, 18.289], [5.188, 5.523, 16.395], [4.18, 7.473, 13.857], [10.452, 1.263, 18.044], [5.144, 10.467, 11.288], [1.191, 5.311, 15.488], [4.972, 8.18, 15.776], [4.383, 4.667, 12.008], [8.903, 7.75, 16.288], [2.994, 0.809, 11.869], [7.718, 7.697, 14.228], [5.18, 0.808, 20.071], [5.983, 3.488, 10.905], [8.959, 1.612, 15.959], [5.572, 1.551, 9.97], [0.072, 8.958, 15.769], [9.18, 10.065, 14.284], [9.903, 8.158, 12.248]]}, "structure_after_r2SCAN": {"cell_angstrom": [10.5, 10.5, 29.0], "elements": "Si O O O O Si Si O O O Si O Si O O Si Si O Si Si O O O O O O O Si O O Si O O O O O O O Si O Si Si O O Si O Si O O O O Si O O O O Si O O O Si O O Si O O Si O O Si Si Si O Hf Hf O O O O O O O O Hf O Hf O O O O O Hf O Hf O Hf O O O O O Hf Hf O O Hf Hf O O O O O Hf Hf O O O O Hf Hf O O O O Hf Hf O O O O Hf Hf O O Hf Hf O Hf Hf O O O Hf O O Lu O Lu O O Sr O Lu O Lu Sr O O O Lu Lu O O", "tags": "0000010110110111001010101011001011000011011001010110110111100001101001002212221211111122212121211221211122121112221111221221121112222221122122111111111111111111111", "positions_angstrom": [[2.89, 8.423, 5.766], [7.888, 6.806, 6.114], [8.286, 2.009, 7.092], [9.665, 8.575, 5.618], [4.387, 8.602, 5.19], [-0.131, 1.747, 15.792], [6.776, 9.222, 8.647], [2.47, 4.33, 10.799], [9.833, 5.809, 13.421], [8.072, 8.752, 7.783], [8.048, 0.976, 14.147], [10.272, 6.006, 10.712], [1.938, 3.24, 6.833], [8.288, 2.421, 10.066], [3.825, 6.8, 11.429], [8.945, 6.206, 9.817], [1.843, 8.073, 8.307], [3.144, 2.26, 6.353], [8.912, 8.999, 11.211], [1.388, 6.0, 6.307], [0.703, 0.546, 15.24], [4.971, 0.527, 5.6], [6.807, 1.9, 13.538], [1.742, 9.541, 5.408], [7.828, 5.181, 10.427], [8.966, 5.626, 8.302], [8.609, 7.784, 10.099], [4.713, 4.844, 14.698], [0.643, 9.047, 7.766], [0.4, 2.81, 6.528], [5.192, 2.075, 13.907], [2.182, 4.626, 6.07], [2.816, 9.083, 12.281], [5.649, 5.365, 13.466], [7.006, 9.18, 5.355], [5.868, 2.868, 6.045], [1.496, 6.551, 7.839], [10.315, 5.756, 6.01], [2.557, 7.77, 11.343], [6.04, 8.535, 9.908], [8.16, 8.385, 6.189], [8.98, 0.965, 9.597], [4.214, 2.456, 12.687], [10.125, 0.452, 6.138], [8.85, 5.644, 6.678], [3.542, 2.002, 10.146], [0.329, 9.528, 6.228], [1.992, 8.202, 9.894], [4.987, 1.571, 8.104], [3.262, 5.222, 14.0], [1.527, 6.944, 12.347], [9.874, 1.693, 7.11], [7.299, 10.292, 14.984], [7.464, 0.202, 9.205], [2.157, 7.042, 5.33], [9.615, 10.303, 10.55], [5.938, 9.119, 11.48], [1.276, 1.934, 10.895], [7.504, 9.481, 11.791], [5.635, 9.435, 7.52], [4.702, 1.822, 6.512], [6.578, 3.609, 8.406], [3.113, 8.473, 7.383], [-0.041, 6.615, 12.219], [4.606, 0.71, 14.538], [1.97, 3.516, 8.418], [2.185, 2.968, 10.004], [10.328, 1.296, 8.594], [8.047, 4.34, 6.214], [7.259, 3.752, 9.926], [7.188, 3.207, 6.936], [5.518, 9.542, 5.907], [3.088, 2.328, 21.335], [10.087, 0.858, 22.728], [1.418, 7.773, 17.641], [6.583, 2.328, 21.339], [4.832, 4.815, 23.104], [4.838, 7.256, 23.155], [4.851, 8.994, 19.569], [4.839, 10.065, 23.101], [-0.368, 9.154, 17.371], [8.355, 8.944, 19.38], [6.786, 6.488, 17.458], [3.161, 10.235, 19.042], [8.224, 0.905, 19.107], [10.081, 5.289, 19.145], [10.084, 4.856, 21.147], [10.082, 7.579, 21.342], [10.092, 10.107, 21.143], [8.532, 3.774, 19.236], [1.34, 10.062, 23.098], [4.804, 7.294, 17.259], [3.085, 4.856, 21.149], [3.043, 5.175, 19.011], [10.085, 2.33, 21.341], [6.645, 5.163, 18.999], [3.206, 1.173, 17.47], [3.086, 7.577, 21.345], [8.333, 4.815, 23.103], [10.135, 6.367, 17.393], [6.59, 7.575, 21.336], [1.607, 2.379, 17.847], [8.417, 7.671, 17.616], [2.852, 6.351, 17.307], [1.34, 2.004, 23.151], [3.088, 0.858, 22.726], [4.797, 2.502, 17.957], [8.331, 7.26, 23.162], [6.229, 1.086, 17.231], [0.709, 3.125, 16.033], [4.793, 3.738, 19.557], [3.092, 10.102, 21.144], [6.586, 6.109, 22.732], [8.334, 3.445, 21.63], [3.152, 3.715, 17.57], [3.222, 8.855, 17.578], [5.002, 3.261, 15.048], [1.35, 6.328, 19.321], [6.584, 0.86, 22.73], [8.335, 8.695, 21.627], [1.356, 0.954, 19.241], [1.333, 4.812, 23.103], [8.339, 10.068, 23.095], [6.434, 3.715, 17.601], [5.62, 10.102, 15.859], [1.335, 8.693, 21.627], [6.38, 8.96, 17.454], [1.296, 8.977, 19.415], [1.209, 3.739, 19.32], [4.833, 2.008, 23.157], [4.834, 3.447, 21.63], [4.838, 8.693, 21.628], [1.329, 7.254, 23.157], [6.586, 10.105, 21.146], [10.081, 6.108, 22.733], [6.493, 10.229, 19.071], [8.388, 6.316, 19.34], [1.336, 3.446, 21.627], [3.082, 6.107, 22.734], [1.282, 7.854, 15.534], [8.333, 2.008, 23.157], [6.587, 4.853, 21.148], [10.064, 10.368, 19.01], [4.813, 6.206, 19.036], [5.634, 8.147, 12.705], [8.058, 2.35, 17.634], [4.937, 5.762, 15.954], [3.881, 7.494, 13.707], [10.134, 1.48, 17.448], [5.032, 10.455, 11.35], [1.049, 5.431, 15.163], [4.806, 8.351, 15.398], [4.232, 4.648, 11.764], [8.571, 7.893, 15.624], [2.891, 0.847, 11.842], [7.524, 6.8, 13.814], [4.872, 1.026, 19.366], [5.958, 3.519, 10.835], [8.783, 1.995, 15.341], [5.548, 1.544, 9.99], [-0.301, 9.148, 14.997], [9.248, 10.771, 13.418], [9.753, 8.158, 12.341]]}, "run_times": ["melt and quench of 2 cells with the learned potential PET-MAD, 64 runs (163 atoms): 2,035 to 5,457 s each on 4 vCPUs (AMD EPYC, Intel Xeon).", "r²SCAN relaxation, 127 runs (163 atoms): 138 to 1,285 s each on 16 vCPUs (AMD EPYC, Intel Xeon).", "HSE06 single point, 4 runs (163 atoms): 678 to 1,212 s each on 16 vCPUs (Intel Xeon)."]}